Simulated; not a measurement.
{"formula": "K3Na3MnBr8", "space_group": "R-3m", "property": "magnetic ordering temperature, exchange couplings and magnons", "method": {"name": "r²SCAN+U+rVV10 (U = 1.7 eV on Mn) fit to collinear orders' energies, with a classical Monte Carlo", "program": "The DFT code and UppASD 6.0.2", "known_error": "On oxides and fluorides with a U it was mostly too low, and came within a quarter of the measured ordering temperature for 7 of 9 in our first test but only 1 of 11 in a second, where it gave 0.1 to 2 times the measured one, and it was far too high for a ferromagnetic iodide."}, "notes": ["These values belong to the calculated collinear order, which may well not be the real one, and another order would have others.", "The couplings are from the energies of collinear orders, with the relaxed crystal held. 6 runs were made, in cells of up to 30 atoms. The k-meshes have 12 to 16 points.", "The model leaves out anisotropy, which can hold a collinear order against a small gain.", "The Curie–Weiss temperature is much rougher than an ordering temperature, and can have the wrong sign where couplings compete.", "A coupling's neighbours are the number of such pairs that an atom of its first site has, on average.", "With the same couplings, quantum spins S would have mean-field and Curie–Weiss temperatures (S + 1)/S times as large as these classical ones.", "With a U the couplings and magnons may still be too strong. Classical spins order too low, which can hide that in the temperature.", "The remaining notes are on the crystal's structure and ground state.", "In our tests on five chlorides and bromides, the gap in r²SCAN with a U was up to 1.5 eV too narrow.", "r²SCAN+U+rVV10 can choose the wrong magnetic order, or give one to a crystal that really has none."], "caution": "Some of these results are doubtful; see the notes after them.", "structure": {"cell": {"a": 8.502, "c": 22.311}, "sites": [["K", "9d", 0.5, 0, 0.5], ["Na", "9e", 0.5, 0, 0], ["Mn", "3a", 0, 0, 0], ["Br", "6c", 0, 0, 0.2594], ["Br", "18h", 0.1542, 0.8458, 0.0687]], "relaxed_in": "r²SCAN+U+rVV10 (U = 1.7 eV on Mn)", "starting_structure": "a calculated one from the Alexandria database"}, "values": {"neel_temperature_K": null, "mean_field_temperature_K": null, "curie_weiss_temperature_K": -1.9, "model_keeps_the_order": false, "magnon_bandwidth_meV": null, "mean_spins_with_what_they_induce_μB": {"Mn": 5.0}, "chief_couplings": [{"pair": "Mn–Mn", "distance_Å": 8.5, "neighbours": 6, "spins": "67% opposed", "J_meV": -0.06}, {"pair": "Mn–Mn", "distance_Å": 8.91, "neighbours": 6, "spins": "67% opposed", "J_meV": -0.02}]}, "ground_state": {"method": "r²SCAN+U+rVV10", "program": "dft", "energy_above_hull_meV_per_atom": 28, "magnetic_order": "antiferromagnetic", "kind_of_order_is_decided_in_this_method": false}, "notes_on_the_results": {"notes": ["They are fitted to E = −Σ J e·e over pairs of unit vectors, so a positive J favours parallel spins. There are 2 couplings, out to 8.9 Å, which take in those of longer bonds. The fit misses the energies by 0.00 meV per spin, where those energies span 0.33 meV per spin.", "All of one atom's couplings add up to: Mn +0.16 meV. In such a sum each counts as positive where it favours this order. In the model, parallel spins lie 0.33 meV per spin above this order, with the structure held.", "Cooled in UppASD, the model ends in a spiral or canted state, 0.01 meV per spin below this order. That gain is 14.1% of the cooled state's energy. In that state the Mn–Mn pairs at 8.50 Å that are parallel in this order have a mean cosine of −0.14, and the Mn–Mn pairs at 8.50 Å that are opposed in this order have a mean cosine of −0.65.", "In a classical Monte Carlo (UppASD) the cooled state orders at 0.25 K, against 0.74 K in mean field. Since that state isn't the collinear order that was calculated, neither of its temperatures is given as a value. In one direction its order has next to no stiffness, since its layers or chains are hardly coupled or since couplings cancel, and a lone layer or chain of such spins never quite orders. So the Monte Carlo's figure is only an estimate: the temperature at which the order spreads across the finite sample that was simulated, or across one of its layers. Whether and where the real crystal orders would depend on its anisotropy and on quantum fluctuations, which are left out.", "The remaining notes are on the crystal's structure and ground state.", "The magnetic order is undecided, since the lowest states are too close to rank with confidence. The spins lie 8.5 Å or more apart and hardly couple, so they would be paramagnetic at all but the lowest temperatures.", "The gap depends on the order: in r²SCAN+U+rVV10 and on the same k-points, another state, with a net moment of 5.0 μB per formula unit, has a gap that is 0.16 eV narrower."]}, "run_times": {"this_property": ["r²SCAN+U+rVV10 single point, 6 runs (30 atoms, spin-polarised): from 7 s (12 k-points) to 24 s (15 k-points) on 16 vCPUs, summing to 72 s.", "UppASD, classical Heisenberg Monte Carlo temperature scan with the model's ground state (2 spins and 12 couplings per cell, supercells of some thousands of spins): 28 s on 16 vCPUs (AMD EPYC).", "Together these used 27 vCPU-minutes."]}}